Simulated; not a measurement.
{"formula": "Zr12RhIn3", "space_group": "P4/mmm", "property": "plasma frequency and Fermi velocity", "method": {"name": "r²SCAN", "program": "The DFT code and BoltzTraP2 26.3.1", "known_error": "In our tests on 28 metals, its plasma frequencies missed the measured ones by 13% in the median and were mostly too high, most of all in the magnets Fe and FeSn, at 1.7 and 2.6 times the measured."}, "notes": ["BoltzTraP2 interpolated the bands from 2736 irreducible k-points. The sums over the Fermi surface are at 300 K, without spin–orbit coupling. The plasma frequency is Drude's, unscreened. All electrons are taken to have one mean free path λ, which isn't calculated. Correlations that make electrons heavier are left out."], "structure": {"cell": {"a": 4.497, "c": 17.205}, "sites": [["Zr", "1a", 0, 0, 0], ["Zr", "1b", 0, 0, 0.5], ["Zr", "2g", 0, 0, 0.2405], ["Zr", "4i", 0, 0.5, 0.1115], ["Zr", "4i", 0, 0.5, 0.3719], ["Rh", "1c", 0.5, 0.5, 0], ["In", "1d", 0.5, 0.5, 0.5], ["In", "2h", 0.5, 0.5, 0.242]], "relaxed_in": "r²SCAN", "starting_structure": "a calculated one from the Alexandria database"}, "values": {"plasma_frequency_eV": 2.51, "rms_fermi_velocity_1e5_m_per_s": 2.31, "resistivity_times_mean_free_path_1e-16_ohm_m2": 19.7, "lowest_plasma_frequency_eV": 1.93, "highest_plasma_frequency_eV": 2.76, "resistivity_times_mean_free_path_along_best_axis_1e-16_ohm_m2": 16.4, "resistivity_times_mean_free_path_along_worst_axis_1e-16_ohm_m2": 32.4}, "ground_state": {"method": "r²SCAN", "program": "dft", "energy_above_hull_meV_per_atom": 73, "magnetic_order": "none"}, "notes_on_the_results": {"notes": ["The plasma frequency is 2.76 eV in the ab plane and 1.93 along c, with a root mean square of 2.51. On their own k-mesh, these sums have 0.98 states per eV and atom at the Fermi level.", "The resistivity times λ is 16.4 × 10⁻¹⁶ Ω m² in the ab plane and 32.4 along c, with a harmonic mean of 19.7."]}, "run_times": {"this_property": ["r²SCAN single point with band energies, 13 runs (16 atoms, 144 k-points): from 13 s (bands at 77 k-points) to 81 s (bands at 912 k-points) on 16 vCPUs, summing to 8.8 min.", "BoltzTraP2, band interpolation and Boltzmann transport, 6 runs (16 atoms): from 3 s (13 bands, 40 irreducible k-points) to 65 s (14 bands, 2,736 irreducible k-points) on 4 vCPUs (AMD EPYC), summing to 90 s.", "Together these used 2.4 vCPU-hours."]}}